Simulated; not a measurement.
{"formula": "Zn2In2O5", "space_group": "R3m", "property": "phonon spectrum", "method": {"name": "harmonic phonons by finite displacements in r²SCAN", "program": "Our DFT code for the forces and phonopy 4.13 for the interpolation, with our own scripts for the force constants and sums", "known_error": "In our tests of r²SCAN, 11 of 136 crystals with a measured structure had an imaginary mode, and in 7 crystals whose lowest mode was at 20i to 73i cm⁻¹, VASP's lay within 9 cm⁻¹ of it."}, "notes": ["The force constants are from frozen waves at 4 distinct wavevectors, on a superlattice that is at least 6 Å across.", "The LO–TO splitting is from Born charges and ε∞ found by perturbation theory in our DFT code with r²SCAN.", "The optical frequencies at Γ are without the shift of the longitudinal modes.", "The zone's boundary is listed only where a wave doubles the cell.", "A negative frequency is an imaginary one.", "Wavevectors q are in the reciprocal axes of the conventional cell.", "The remaining notes are on the crystal's structure and ground state.", "The gap of an oxide of Zn, Cd, In or tetravalent Sn in r²SCAN is often half the real one."], "caution": "Some of these results are doubtful; see the notes after them.", "values": {"has_imaginary_modes": true, "most_imaginary_frequency_cm-1": -30, "most_imaginary_at": "q = (0, 1/2, 1)", "highest_frequency_cm-1": 743, "optical_frequencies_at_gamma_cm-1": [61, 61, 82, 82, 105, 105, 112, 187, 206, 246, 305, 305, 320, 320, 336, 336, 346, 346, 433, 514, 576, 618, 693, 693], "highest_longitudinal_frequency_at_gamma_cm-1": 728, "frequencies_at_zone_boundary_cm-1": {"q = (0, 1/2, 1)": [-30, 61, 92, 110, 117, 124, 133, 169, 170, 210, 229, 253, 279, 290, 354, 365, 371, 392, 396, 433, 441, 460, 471, 541, 559, 710, 737], "q = (1/2, 0, 1/2)": [-19, 60, 83, 113, 116, 126, 132, 155, 186, 209, 230, 247, 279, 292, 356, 369, 369, 391, 397, 424, 448, 463, 468, 541, 559, 710, 737], "q = (0, 0, 3/2)": [36, 36, 41, 41, 83, 86, 87, 87, 104, 104, 209, 231, 284, 305, 305, 321, 321, 336, 336, 346, 346, 513, 533, 603, 618, 693, 693]}, "dispersion_cm-1": {"(ζ, 0, 0)": {"ζ = 0": [0, 0, 0, 61, 61, 82, 82, 105, 106, 112, 187, 206, 246, 305, 318, 320, 333, 336, 345, 346, 433, 465, 514, 576, 618, 693, 728], "ζ = 3/8*": [-39, 56, 86, 114, 116, 118, 129, 151, 191, 197, 220, 233, 271, 282, 350, 361, 364, 390, 391, 425, 441, 455, 475, 541, 570, 708, 740], "ζ = 3/4*": [38, 50, 73, 90, 101, 110, 118, 149, 159, 175, 193, 220, 226, 289, 338, 348, 352, 375, 381, 398, 438, 445, 498, 548, 590, 702, 743], "ζ = 3/2": [-30, 61, 92, 110, 117, 124, 133, 169, 170, 210, 229, 253, 279, 290, 354, 365, 371, 392, 396, 433, 441, 460, 471, 541, 559, 710, 737]}, "(ζ, ζ, 0)": {"ζ = 0": [0, 0, 0, 61, 61, 82, 82, 105, 106, 112, 187, 206, 246, 305, 318, 320, 333, 336, 345, 346, 433, 465, 514, 576, 618, 693, 728], "ζ = 5/24*": [-50, 78, 93, 115, 134, 138, 148, 150, 182, 197, 211, 217, 256, 307, 339, 365, 369, 385, 401, 421, 435, 449, 475, 538, 571, 709, 739], "ζ = 1/3*": [-36, 74, 101, 137, 153, 169, 175, 181, 186, 205, 215, 221, 282, 325, 356, 365, 399, 408, 414, 423, 428, 443, 458, 540, 542, 710, 736], "ζ = 1/2": [-30, 61, 92, 110, 117, 124, 133, 169, 170, 210, 229, 253, 279, 290, 354, 365, 371, 392, 396, 433, 441, 460, 471, 541, 559, 710, 737]}, "(0, 0, ζ)": {"ζ = 0": [0, 0, 0, 61, 61, 82, 82, 105, 105, 139, 187, 238, 284, 305, 305, 320, 320, 336, 336, 346, 346, 513, 532, 602, 618, 693, 693], "ζ = 3/4*": [20, 20, 43, 54, 54, 85, 85, 105, 105, 120, 199, 235, 284, 305, 305, 321, 321, 336, 336, 346, 346, 513, 533, 602, 618, 693, 693], "ζ = 3/2": [36, 36, 41, 41, 83, 86, 87, 87, 104, 104, 209, 231, 284, 305, 305, 321, 321, 336, 336, 346, 346, 513, 533, 603, 618, 693, 693]}}, "density_of_states": {"bin_width_cm-1": 40, "percent_of_modes": [1, 6, 10, 10, 8, 7, 2, 5, 7, 10, 7, 7, 2, 4, 3, 0, 0, 4, 4], "percent_imaginary": 2.7}, "mean_frequency_cm-1": null, "zero_point_energy_meV_per_atom": null, "vibrational_entropy_J_per_K_mol_atoms": null, "isochoric_heat_capacity_J_per_K_mol_atoms": null}, "structure": {"cell": {"a": 3.433, "c": 34.108}, "sites": [["Zn", "3a", 0, 0, 0], ["Zn", "3a", 0, 0, 0.1592], ["In", "3a", 0, 0, 0.4132], ["In", "3a", 0, 0, 0.5793], ["O", "3a", 0, 0, 0.0805], ["O", "3a", 0, 0, 0.2165], ["O", "3a", 0, 0, 0.3495], ["O", "3a", 0, 0, 0.4772], ["O", "3a", 0, 0, 0.9429]], "relaxed_in": "r²SCAN", "starting_structure": "a calculated one from the Alexandria database"}, "ground_state": {"method": "r²SCAN", "program": "our DFT code", "energy_above_hull_meV_per_atom": 94, "magnetic_order": "none"}, "notes_on_the_results": {"notes": ["There are imaginary modes at 2 of the 4 wavevectors that were calculated. The lowest calculated mode is 30i cm⁻¹ at q = (0, 1/2, 1). It has 76% of its kinetic energy on O and 19% on Zn, and moves the atoms mostly along c. O moves furthest. So the crystal would distort at 0 K, unless zero-point motion prevents it. Heat can make such a structure stable, which harmonic phonons can't show. The interpolation between the waves goes down to 50i cm⁻¹, which may be its own error.", "The sums over the modes don't count as values, since they need every mode to be real. With every imaginary mode, which is 2.7% of all, taken as a real one of the same size, the sums over the zone give a mean frequency of 309 cm⁻¹, a zero-point energy of 57.5 meV per atom, and at 298 K an entropy of 23.8 and a heat capacity of 20.1 J/(K·mol of atoms). The lowest gap in the spectrum runs from 618 to 693 cm⁻¹.", "The dispersion's lines are in the reciprocal axes of the conventional cell, and run from Γ up to the wave that doubles the primitive cell. A point with * is interpolated, which is least sure for the lowest branches, and can make a real mode imaginary. At ζ = 0 the longitudinal modes have their shift for that direction. On a superlattice under 10 Å across, a low mode with * can be off by half or more, as one was in our test of HfVGe. A mode with * that lies below the lowest calculated one may be the interpolation's own error. Here the interpolation may well make the lowest modes too soft."]}, "run_times": {"this_property": ["Our DFT code, r²SCAN single point, 19 runs (9 atoms, 200 k-points): 13 to 24 s each on 4 vCPUs (AMD EPYC), summing to 6.8 min.", "Our DFT code, r²SCAN single point, 45 runs (18 atoms, 100 k-points): 9 to 25 s each on 16 vCPUs, summing to 10 min.", "Our DFT code, r²SCAN DFPT permittivity and Born charges with their ground state (9 atoms, 200 k-points, further k-points of its own for the field's response): 96 s on 4 vCPUs (AMD EPYC 9R45).", "phonopy, phonon spectrum and thermal properties from given force constants (9 atoms): 3 s on 4 vCPUs (AMD EPYC).", "phonopy, phonon density of states from given force constants (9 atoms): 2 s on 4 vCPUs (AMD EPYC).", "phonopy, phonon dispersion from given force constants (9 atoms): 2 s on 4 vCPUs (AMD EPYC).", "Together these used 3.3 vCPU-hours."]}}